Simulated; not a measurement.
{"formula": "Rh7Ir5", "space_group": "Cmmm", "property": "relaxed structure and formation energy", "method": {"name": "r²SCAN", "program": "our DFT code", "known_error": "On alloys and other crystals with few anions or none in our tests, it missed measured formation enthalpies by 0.05 eV per atom and volumes by 1.5% on average. Its competing phases and elements may have used any of our builds. Put on one zero, their energies agreed within 0.13 meV per atom in nine of ten, but about one magnetic run in fifty ended in another state."}, "notes": ["A learned potential took the relaxation's first steps, and DFT finished it. No distortion of lower symmetry was looked for, except any that an order of spins or orbitals brings, so the crystal may be unstable against one.", "The values with spin–orbit coupling rest on a further run, with no atom moved. All the others leave it out. In our tests on six compounds, our DFT code and VASP differed by 0.01 eV per atom on average in the coupling's effect on the formation energy.", "The hull is built from a list of measured and predicted phases of these elements, in the same method. Most of those were relaxed by a learned potential and then loosely by DFT, which in a few left the potential's cell as it was.", "In our tests the cohesive energies of 22 transition metals missed by 0.4 eV per atom on average, and a compound carries its elements' errors in proportion.", "The states at the Fermi level are averaged over about 0.1 eV.", "A label such as Rh1 counts that element's sites, in the structure's order.", "The formation energy is relative to fcc Rh and fcc Ir.", "Our list of phases has no other structure of this formula, so none was compared."], "values": {"formation_energy_eV_per_atom": -0.022, "energy_above_hull_meV_per_atom": 4, "cohesive_energy_eV_per_atom": 6.16, "band_gap_eV": 0.0, "states_at_fermi_level_per_eV_per_atom": 1.1, "unenhanced_sommerfeld_coefficient_mJ_per_K2_per_mol_of_atoms": 2.6, "density_g_per_cm3": 16.72, "volume_Å3_per_atom": 13.91, "magnetic_order": "none", "formation_energy_with_spin_orbit_eV_per_atom": -0.034, "band_gap_with_spin_orbit_eV": 0.0, "states_at_fermi_level_with_spin_orbit_per_eV_per_atom": 1.09, "dimensions_of_bonding": 3, "is_polar": false, "nearest_neighbours_Å": {"Rh–Rh": 2.68, "Ir–Ir": 2.69, "Rh–Ir": 2.69}, "neighbours": {"Rh1": "2 Ir at 2.70 Å and 10 Rh (8 at 2.70 and 2 at 2.72 Å) [cuboctahedron]", "Rh2": "7 Ir (5 at 2.69 and 2 at 2.70 Å) and 5 Rh at 2.72 Å [cuboctahedron]", "Rh3": "7 Rh at 2.68 to 2.72 Å and 5 Ir (4 at 2.69 and 1 at 2.71 Å) [cuboctahedron]", "Ir1": "2 Ir at 2.69 Å and 10 Rh (8 at 2.69 and 2 at 2.70 Å) [cuboctahedron]", "Ir2": "6 Rh (4 at 2.69 and 2 at 2.71 Å) and 6 Ir (2 at 2.70 and 4 at 2.71 Å) [cuboctahedron]", "Ir3": "5 Ir (1 at 2.69 and 4 at 2.71 Å) and 7 Rh (5 at 2.69 and 2 at 2.70 Å) [cuboctahedron]"}, "lowest_mixture_of_other_formulas": [{"formula": "Rh2Ir", "space_group": "Immm", "share_of_atoms": 0.625, "formation_energy_eV_per_atom": -0.025, "structure_is_from": "Alexandria"}, {"formula": "Rh4Ir5", "space_group": "I4/mmm", "share_of_atoms": 0.375, "formation_energy_eV_per_atom": -0.028, "structure_is_from": "OQMD"}], "energy_above_that_mixture_meV_per_atom": 4}, "structure": {"cell": {"a": 5.397, "b": 16.198, "c": 3.819}, "sites": [["Rh", "2a", 0, 0, 0], ["Rh", "4i", 0, 0.1679, 0], ["Rh", "8q", 0.2485, 0.4171, 0.5], ["Ir", "2b", 0.5, 0, 0], ["Ir", "4f", 0.25, 0.25, 0.5], ["Ir", "4i", 0, 0.3341, 0]], "relaxed_in": "r²SCAN", "before_relaxation": {"source": "a calculated one from the Alexandria database", "space_group": "Cmmm", "cell": {"a": 5.438, "b": 16.372, "c": 3.857}, "sites": [["Rh", "2a", 0, 0, 0], ["Rh", "4i", 0, 0.168, 0], ["Rh", "8q", 0.2484, 0.417, 0.5], ["Ir", "2b", 0.5, 0, 0], ["Ir", "4f", 0.25, 0.25, 0.5], ["Ir", "4i", 0, 0.3338, 0]]}}, "notes_on_the_results": {"notes": ["The relaxed crystal is itself among the listed phases, one from Alexandria.", "No lower state came from starting with parallel or opposed spins."]}, "run_times": {"relaxation_and_ground_state": ["The learned potential PET-MAD, first guess at the structure, which DFT may not use (12 atoms): 11 s on 4 vCPUs (AMD EPYC).", "Our DFT code, r²SCAN single point, 17 runs: from 9 s (12 atoms, 224 k-points, light settings) to 61 s (12 atoms, 224 k-points, spin-polarised, light settings) on 4 vCPUs, summing to 6.9 min.", "Our DFT code, r²SCAN single point, 3 runs (12 atoms, 224 k-points, spin-polarised, light settings): 6 to 17 s each on 16 vCPUs (AMD EPYC), summing to 31 s.", "Our DFT code, r²SCAN relaxation (12 atoms, 240 k-points, 4 steps): 17 s on 4 vCPUs (Intel Xeon 6975P-C).", "Our DFT code, r²SCAN single point with band energies (12 atoms, 270 k-points, bands at 220 k-points): 18 s on 16 vCPUs (Intel Xeon).", "Our DFT code, r²SCAN single point with density of states (12 atoms, 140 k-points, 1,120-point k-mesh for the density of states): 17 s on 16 vCPUs (AMD EPYC).", "Our DFT code, r²SCAN+SOC single point with density of states (12 atoms, 140 k-points, 1,120-point k-mesh for the density of states): 30 s on 16 vCPUs (AMD EPYC).", "Together these used 55 vCPU-minutes."]}}